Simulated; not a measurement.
{"formula": "Y6Al2Sb", "space_group": "Immm", "property": "Mössbauer parameters", "of": {"nucleus": "121Sb"}, "method": {"name": "r²SCAN", "program": "dft", "known_error": "In our tests its isomer shifts missed 16 measured ones by 0.5 mm/s on average, and its quadrupole couplings missed 83 measured ones of various elements, three of them Sb's, by 10% in the median."}, "notes": ["The parameters are for atoms at rest. Velocities are for the γ ray of 37.13 keV. The coupling is eQVzz, for the ground level's tabulated quadrupole moment Q of −543 mb (Stone, IAEA, INDC(NDS)-0833, 2021). A site's number counts its element's sites in the structure's order.", "The hyperfine field rests on the calculated magnetic order, leaves out its orbital and dipolar parts, and isn't given as a value. At Sb in Pd₂MnSb it was 15% too large (Phys. Rev. C 13, OSTI 7362589).", "The isomer shift is against InSb, from the density at the nucleus by a straight line that is fitted to the measured shifts of 16 sites. In our tests that line put InSb itself at +0.47 mm/s, and not at zero. How well it ranks similar crystals hasn't been tested.", "Spin–orbit coupling is left out, which can move the gradients at and beside Sb. In our tests it moved some heavy elements' by next to nothing, and Bi's in Bi₂Se₃ by over half.", "The gradients are those of the magnetic state, whose order, uneven filling of the orbitals or slight distortion can give a site a gradient or an asymmetry that the structure's symmetry forbids."], "caution": "The crystal's structure or ground state is in some doubt; see the notes after the results.", "values": {"sites": {"Sb1": {"isomer_shift_mm_per_s": 0.96, "quadrupole_coupling_mm_per_s": -1.86, "Vzz_1e21_V_per_m2": 4.25, "asymmetry": 0.22, "Vzz_axis": "along a (towards a neighbouring Al)", "contact_hyperfine_field_T": null}, "Sb2": {"isomer_shift_mm_per_s": 1.41, "quadrupole_coupling_mm_per_s": 1.73, "Vzz_1e21_V_per_m2": -3.96, "asymmetry": 0.28, "Vzz_axis": "along c", "contact_hyperfine_field_T": null}}, "mean_isomer_shift_mm_per_s": 1.19}, "structure": {"cell": {"a": 9.545, "b": 9.733, "c": 10.943}, "sites": [["Y", "8l", 0, 0.2015, 0.1764], ["Y", "8m", 0.3038, 0, 0.2407], ["Y", "8n", 0.3123, 0.281, 0], ["Al", "4e", 0.1438, 0, 0], ["Al", "4i", 0, 0, 0.3811], ["Sb", "2b", 0, 0.5, 0.5], ["Sb", "2d", 0.5, 0, 0.5]], "relaxed_in": "r²SCAN", "starting_structure": "a calculated one from the Alexandria database"}, "ground_state": {"method": "r²SCAN", "program": "dft", "energy_above_hull_meV_per_atom": 85, "magnetic_order": "antiferromagnetic"}, "notes_on_the_results": {"notes": ["At Sb1 the calculation gives a contact hyperfine field of size 10.5 T.", "At Sb2 the calculation gives a contact hyperfine field of size 2.5 T.", "By Löwdin's projections, Sb1's valence shell holds 1.53 s and 3.74 p electrons, of which the p orbital along the axis of Vzz holds 1.17 electrons, and the two across it 1.29 each on average; Sb2's valence shell holds 1.55 s and 3.85 p electrons, of which the p orbital along the axis of Vzz holds 1.30 electrons, and the two across it 1.28 each on average. These counts move charge from anions to cations, so they compare only between sites with like neighbours, and to about 0.03 electron. In our tests an imbalance of under 0.2 electron followed the gradient poorly. In a few test crystals an s electron was worth about −19 mm/s of shift, and a p electron +1.", "The remaining notes are on the crystal's structure and ground state.", "DFT often gives a metal weak moments that the real one lacks, so this one's may not be real."]}, "run_times": {"this_property": ["r²SCAN single point with electric field gradients, 2 runs (36 atoms, spin-polarised): 66 s (54 k-points) and 4.2 min (96 k-points) on 16 vCPUs.", "r²SCAN single point (36 atoms, 96 k-points, spin-polarised): 3.8 min on 16 vCPUs (Intel Xeon).", "Together these used 2.4 vCPU-hours."]}}